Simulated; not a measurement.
{"formula": "CaLa3O4Se3", "space_group": "Amm2", "property": "plasma frequency and Fermi velocity", "method": {"name": "r²SCAN", "program": "The DFT code and BoltzTraP2 26.3.1", "known_error": "In our tests on 28 metals, its plasma frequencies missed the measured ones by 13% in the median and were mostly too high, most of all in the magnets Fe and FeSn, at 1.7 and 2.6 times the measured."}, "notes": ["BoltzTraP2 interpolated the bands from 1060 irreducible k-points. The sums over the Fermi surface are at 300 K, without spin–orbit coupling. The plasma frequency is Drude's, unscreened. All electrons are taken to have one mean free path λ, which isn't calculated. Correlations that make electrons heavier are left out."], "caution": "Some of these results are doubtful; see the notes after them.", "structure": {"cell": {"a": 8.11, "b": 4.169, "c": 13.592}, "sites": [["Ca", "2a", 0, 0, 0], ["La", "2b", 0.5, 0, 0.0174], ["La", "4c", 0.2519, 0, 0.3432], ["O", "2a", 0, 0, 0.414], ["O", "2b", 0.5, 0, 0.4361], ["O", "4c", 0.2569, 0, 0.927], ["Se", "2b", 0.5, 0, 0.7017], ["Se", "4c", 0.1721, 0, 0.6599]], "relaxed_in": "r²SCAN", "starting_structure": "a calculated one, made by putting other elements into a structure from the Materials Project or the Crystallography Open Database and relaxing it with the learned potential PET-OMat"}, "values": {"plasma_frequency_eV": 3.06, "rms_fermi_velocity_1e5_m_per_s": 7.02, "resistivity_times_mean_free_path_1e-16_ohm_m2": 41.1, "lowest_plasma_frequency_eV": 0.19, "highest_plasma_frequency_eV": 5.15, "resistivity_times_mean_free_path_along_best_axis_1e-16_ohm_m2": 15.8, "resistivity_times_mean_free_path_along_worst_axis_1e-16_ohm_m2": null}, "ground_state": {"method": "r²SCAN", "program": "dft", "energy_above_hull_meV_per_atom": 43, "magnetic_order": "none"}, "notes_on_the_results": {"notes": ["The plasma frequency is 5.15 eV along a, 1.24 along b and 0.19 along c, with a root mean square of 3.06. On their own k-mesh, these sums have 0.15 states per eV and atom at the Fermi level.", "The resistivity times λ is 15.8 × 10⁻¹⁶ Ω m² along a, 105 along b and 4500 along c, with a harmonic mean of 41.1. A product of over 999 isn't given as a value, since it is only rough, and the k-mesh's noise can make it far too low.", "A plasma frequency under 0.2 eV may be mostly the k-mesh's noise.", "Its free electrons move almost only along one direction. Such a metal often opens a gap by a Peierls distortion, which needs a larger cell or less symmetry than the relaxation allows."]}, "run_times": {"this_property": ["r²SCAN single point with band energies, 7 runs (11 atoms, 240 k-points): from 21 s (bands at 81 k-points) to 2.3 min (bands at 1,060 k-points) on 16 vCPUs (AMD EPYC), summing to 5.6 min.", "BoltzTraP2, band interpolation and Boltzmann transport, 4 runs (11 atoms, 2 bands): from 3 s (81 irreducible k-points) to 6 s (1,060 irreducible k-points) on 4 vCPUs (AMD EPYC), summing to 16 s.", "Together these used 90 vCPU-minutes."]}}